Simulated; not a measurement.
{"formula": "Cu2NpIrO8", "space_group": "Cmmm", "property": "altermagnetism and spin splitting", "method": {"name": "r²SCAN+U (U = 3 eV on Cu)", "program": "dft", "known_error": "Its classing of a given order agreed with a second analysis for all 137 antiferromagnets in our tests, so it is as sure as the calculated order and structure."}, "notes": ["The values leave out spin–orbit coupling.", "The remaining notes are on the crystal's structure and ground state.", "A partly filled 5f shell has several states in r²SCAN, and a calculation can end in one that is up to 0.1 eV per atom above the lowest, with another gap and another ranking of the magnetic orders.", "The moments on neptunium are the spins alone, without the orbital moment, which opposes the spin and is usually as large or larger. The real moments on neptunium, and their order, may be quite different, or they may vanish.", "r²SCAN puts the filled 5f levels of neptunium too high and the empty ones too low, so the real gap may be much wider than r²SCAN's, as it was by 1.5 to 2 eV in our tests of three dioxides.", "The ground state's two gaps alone don't show whether spin–orbit coupling has inverted the bands.", "The magnetic orders were compared without spin–orbit coupling, which is strong on Ir, and can change which is lowest.", "r²SCAN+U can choose the wrong magnetic order, or give one to a crystal that really has none.", "Where Cu is beyond divalent, the gap and the moments can be false: r²SCAN with a U gave both to LaCuO₃, whose films are paramagnetic metals (Wang et al., arXiv:2504.07369, 2025)."], "caution": "The crystal's structure or ground state is in some doubt; see the notes after the results.", "structure": {"cell": {"a": 6.376, "b": 7.243, "c": 6.149}, "sites": [["Cu", "4k", 0, 0, 0.257], ["Np", "2b", 0.5, 0, 0], ["Ir", "2c", 0.5, 0, 0.5], ["O", "4g", 0.1896, 0, 0], ["O", "4h", 0.2008, 0, 0.5], ["O", "8n", 0, 0.3209, 0.2656]], "relaxed_in": "r²SCAN+U (U = 3 eV on Cu)", "starting_structure": "a calculated one from the Alexandria database"}, "values": {"is_altermagnet": false, "largest_spin_moment_within_a_sphere_μB": 1.0}, "ground_state": {"method": "r²SCAN+U", "program": "dft", "energy_above_hull_meV_per_atom": 52, "magnetic_order": "antiferromagnetic"}, "notes_on_the_results": {"notes": ["In the calculated order, spins are parallel out to 3.16 Å, and opposed in all of the Cu–Ir pairs at 3.52 Å and in all of the Cu–Np pairs at 3.56 Å. The real crystal's pattern can be another.", "It isn't an altermagnet, since a translation takes one spin's atoms to the other's, which makes the two spins' bands the same at every k-point. None of the orders that were searched is one.", "The remaining notes are on the crystal's structure and ground state.", "Started from a learned potential's guess instead, DFT relaxes the crystal into another form, with space group P-1 and 11.37 Å³ per atom, which is 9 meV per atom lower, and which the energy above the hull doesn't count."]}}